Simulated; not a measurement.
{"formula": "WNi2RhPt2", "space_group": "Pmc2_1", "property": "electric field gradients and quadrupole couplings", "method": {"name": "r²SCAN", "program": "our DFT code", "known_error": "These runs use our DFT code's usual PAW data, as the ground state did."}, "notes": ["The gradients are for atoms at rest. Vzz is the tensor's principal value of largest size. A coupling is the size of eQVzz/h, for the isotope's tabulated quadrupole moment Q (Stone, IAEA, INDC(NDS)-0833, 2021). A site's number counts its element's sites in the structure's order.", "Spin–orbit coupling is left out, which can move the gradients at and beside W and Pt. In our tests it moved some heavy elements' by next to nothing, and Bi's in Bi₂Se₃ by over half.", "The gradients are those of the magnetic state, whose order, uneven filling of the orbitals or slight distortion can give a site a gradient or an asymmetry that the structure's symmetry forbids. Where it makes a site's atoms differ, the largest is given. An NQR line leaves out the hyperfine field of that order, which would split it."], "caution": "Some of these results are doubtful; see the notes after them.", "values": {"sites": {"W": {"Vzz_1e21_V_per_m2": 9.42, "asymmetry": 0.37}, "Ni1": {"Vzz_1e21_V_per_m2": 1.69, "asymmetry": 0.65, "isotope": "61Ni", "quadrupole_coupling_size_MHz": 6.6, "highest_NQR_line_MHz": 3.53}, "Ni2": {"Vzz_1e21_V_per_m2": -2.02, "asymmetry": 0.03, "isotope": "61Ni", "quadrupole_coupling_size_MHz": 7.9, "highest_NQR_line_MHz": 3.95}, "Rh": {"Vzz_1e21_V_per_m2": -4.0, "asymmetry": 0.47}, "Pt1": {"Vzz_1e21_V_per_m2": -11.5, "asymmetry": 0.99}, "Pt2": {"Vzz_1e21_V_per_m2": 3.3, "asymmetry": 0.51, "Vzz_axis": "along c (towards a neighbouring Ni)"}}}, "structure": {"cell": {"a": 3.719, "b": 8.161, "c": 5.357}, "sites": [["W", "2a", 0, 0.1705, 0], ["Ni", "2a", 0, 0.1553, 0.4813], ["Ni", "2b", 0.5, 0.3232, 0.2363], ["Rh", "2b", 0.5, 0.0087, 0.2346], ["Pt", "2a", 0, 0.4936, 0.9843], ["Pt", "2b", 0.5, 0.3177, 0.7254]], "relaxed_in": "r²SCAN", "starting_structure": "a calculated one from the Alexandria database"}, "ground_state": {"method": "r²SCAN", "program": "our DFT code", "energy_above_hull_meV_per_atom": 80, "magnetic_order": "ferromagnetic", "kind_of_order_is_decided_in_this_method": false}, "notes_on_the_results": {"notes": ["By Löwdin's projections in our DFT code, Pt1's d orbitals hold 9.00 electrons, and dxy + dx²−y² − (dxz + dyz)/2 − dz² is +0.03, with z along the axis of Vzz; Pt2's d orbitals hold 8.92 electrons, and dxy + dx²−y² − (dxz + dyz)/2 − dz² is −0.02, with z along the axis of Vzz. These counts move charge from anions to cations, so they compare only between sites with like neighbours, and to about 0.03 electron. A positive imbalance makes Vzz more positive, but uneven p orbitals, which aren't counted, often outweigh it.", "The gradient at Pt1 and Pt2 is what is left of large parts that cancel.", "The gradient at Ni1 and Ni2 is less sure than the known error says. In our repeats of gradients over 0.3 × 10²¹ V/m² that passed our other checks, our DFT code's and VASP's sizes differed by over a quarter at 17 of 48 sites of Ni, against 4% of the sites of most other elements.", "At W, Ni1, Ni2 and Rh, a coarser mesh of k-points may change the gradient by up to a quarter, or by 0.04 × 10²¹ V/m² where it is small.", "We haven't compared a gradient at W, Pt1 and Pt2 with measurement, so the known error doesn't cover it.", "Where the asymmetry is near 1, Vzz's sign and axis say little.", "The remaining notes are on the crystal's structure and ground state.", "The magnetic order is undecided, since the lowest states are too close to rank with confidence. DFT often gives a metal weak moments that the real one lacks, so this one's may not be real."]}, "run_times": {"this_property": ["Our DFT code, r²SCAN single point with electric field gradients (12 atoms, 1,170 k-points, spin-polarised): 3.8 min on 16 vCPUs (Intel Xeon).", "Our DFT code, r²SCAN single point with electric field gradients on a coarser k-mesh as a check (12 atoms, 550 k-points, spin-polarised): 8.0 min on 4 vCPUs (Intel Xeon).", "Our DFT code, r²SCAN single point (12 atoms, 560 k-points, spin-polarised): 4.2 min on 16 vCPUs (Intel Xeon).", "Together these used 2.7 vCPU-hours."]}}